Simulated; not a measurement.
{"formula": "Ag2HgGeO4", "space_group": "Fmm2", "property": "vacancy", "of": {"defect": "Hg vacancy", "charge": 0}, "method": {"name": "r²SCAN supercell, relaxed in a fixed cell", "program": "dft", "known_error": "In 25 pure metals the vacancy's energy was 0.3 eV from the measured one on average and up to 1.1 eV off; no alloy or metallic compound was checked, and of magnetic compounds only two oxides, whose O vacancies were 0.3 and 0.9 eV too high."}, "notes": ["The values leave out spin–orbit coupling.", "The remaining notes are on the crystal's structure and ground state.", "r²SCAN puts Cu's and Ag's filled d levels too high, so such a compound's gap is typically 0.8 to 1.5 eV too narrow, and can close."], "values": {"formation_energy_with_its_atom_put_in_its_element_eV": null, "element_as": null, "change_of_net_moment_muB": null}, "structure": {"cell": {"a": 6.661, "b": 6.844, "c": 10.677}, "sites": [["Ag", "8b", 0.25, 0.25, 0], ["Hg", "4a", 0, 0, 0.2181], ["Ge", "4a", 0, 0, 0.7631], ["O", "8c", 0, 0.201, 0.658], ["O", "8d", 0.2179, 0, 0.8548]], "relaxed_in": "r²SCAN", "starting_structure": "a calculated one from the Alexandria database"}, "ground_state": {"method": "r²SCAN", "program": "dft", "energy_above_hull_meV_per_atom": 72, "magnetic_order": "none"}, "notes_on_the_results": {"notes": ["Its energy isn't settled. The crystal itself has a lower form, into which the defect lets it relax. With the atom put back, the supercell of 48 atoms relaxes to 12 meV per atom under the crystal, or 0.56 eV in all. There Hg has moved furthest, by 1.07 Å, and to within 0.1 Å the space group is C2. In a supercell of 48 atoms that repeats every 9.3 Å, the calculation gave 2.43 eV for the vacancy, against solid Hg (space group R-3m). The vacancy is set against the supercell relaxed without it, which lies 0.56 eV under the undistorted crystal. The cell's net moment changed by 1.45 μB. A lone vacancy's energy in this crystal may be very different, so nothing here counts as a value. A learned potential (PET-OMat) finds the crystal itself ready to distort, as DFT does, so DFT started from the undistorted crystal. Other minima weren't looked for, and one may be lower."]}, "run_times": {"this_property": ["The learned potential PET-OMat, relaxations of a supercell with a vacancy (47 atoms, 1 defect position): 1.8 min on 16 vCPUs (AMD EPYC).", "r²SCAN relaxation in a fixed cell, 3 runs (24 k-points): from 54 s (48 atoms, 9 steps) to 1.8 min (47 atoms, 17 steps) on 16 vCPUs (AMD EPYC), summing to 3.6 min.", "r²SCAN single point, 4 runs: from 40 s (47 atoms, 24 k-points, spin-polarised) to 4.3 min (47 atoms, 192 k-points, spin-polarised) on 16 vCPUs (AMD EPYC), summing to 8.9 min.", "r²SCAN single point, 2 runs (8 atoms): 20 s (144 k-points) and 59 s (1,152 k-points) on 4 vCPUs (Intel Xeon).", "Together these used 3.9 vCPU-hours.", "Its runs, timed or not, include those on the perfect crystal, but not any shared ones behind its element's energy."]}}